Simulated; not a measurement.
{"material": "WSi₂ on BAs(001)", "family": "semiconductors under one contact", "design": {"semiconductor": "BAs", "face": "(001)", "contact": "WSi2"}, "name": "WSi₂ on BAs(001)", "semiconductor": "BAs", "semiconductor_face": "(001)", "contact": "WSi2", "contact_structure": "MoSi₂ type", "contact_space_group": "I4/mmm", "spin": "none, so any magnetic order is left out", "terminating_element": null, "segregated_element": null, "method": "Periodic cells of alternating semiconductor and contact, each with two interfaces and its own orientation of the contact, which takes the strain. The learned potential PET-MAD chose each cell's endings and arrangement. Our DFT code then relaxed all but the semiconductor's middle in r²SCAN (PAW, 480 eV). A barrier joins r²SCAN's Fermi level to the bulk's HSE06 band edges through the electrostatic potential in that middle, with spin–orbit coupling in the valence edge. It and the interface energy are means of the cell's two interfaces. The interface energy is against the bulk semiconductor and the strained contact, whose strain energy is the learned potential's, at the chemical potentials given, which are in the middle of any range that is left free, and against the pure element for any added atoms. That with no reservoir has each cell at the potentials that favour it least, of those that the two crystals allow. A relaxation has settled once its forces are under 0.12 eV/Å and the next step promises under 0.03 eV, or once they are under 0.35 eV/Å and two steps have gained under 0.03 eV.", "check_against_measurements": {"summary": "The calculated electron barriers were compared with 84 published values, for cleanly laid metals and a few silicides on 16 semiconductors, and their difference between two semiconductors under one contact was 0.42 eV off (root mean square), or 0.38 eV without two partly finished cases. Diamond, SiC, GaN and ZnO were then set aside, as their barriers had been 0.6 to 1.2 eV off in separate checks of changing the contact, and on the other eleven it was 0.30 eV off, against 0.58 eV for predicting none, with barriers that were 0.16 eV too low on average, and nearly 0.4 eV on ZnS, ZnTe and CdTe. The difference between two contacts on one III–V crystal was worse than predicting none, and so was that between two nitrides or other such compounds on Si or Ge. On Ge, counting a later comparison, six of the seven contacts that were calculated under 0.35 eV measure 0.49 to 0.60. The ordered alloys, InAs, GaSb, AlSb, AlP, BP, BAs, BeTe, CdSe, the polar faces of CdS, compound contacts on any of these but Si and Ge, hole barriers, interface energies and the effect of changing the face are unchecked.", "properties": {"electron barrier": {"bar": "missed, with an error in a change of 0.42 eV, against a bar of 0.40 and 1.50 for predicting no change, once two partly finished cases are counted", "least_change_taken_as_resolved": "0.45 eV"}}, "failed": {"a barrier's change between two contacts on one III–V crystal": "an error in a change of 0.22 eV, against a bar of 0.40 and 0.17 for predicting no change", "a barrier's change between two nitrides or other such compounds on Si or Ge": "an error in a change of 0.36 eV, against a bar of 0.40 and 0.26 for predicting no change"}}, "notes": ["arsenic's chemical potential is against its layers as r²SCAN relaxed them, which lie much further apart than in grey arsenic", "every interface is clean and at 0 K; the search lets the outer 3 to 4 Å of each crystal mix, which for a reactive metal can take up most or all of the contact, as that may be only 11 Å thick", "the search is short and can miss the lowest arrangement, and the barriers have no image lowering or band bending", "the k-mesh is shifted to leave out the zone's centre, so states at a band's very edge aren't sampled; a negative barrier means that the Fermi level lies in the band, and its size is rough", "VASP supplied the band edges' small steps from the k-mesh to the true extrema, and the spin–orbit shift"], "caution": "Some of these results are doubtful; see the notes after them.", "electron_barrier_eV": 1.61, "hole_barrier_eV": 0.15, "hse06_band_gap_eV": 1.76, "interface_energy_J_per_m2": 1.45, "interface_energy_with_no_reservoir_J_per_m2": 1.7, "values_are": "means over the cells", "cells_without_a_result": 0, "barrier_standard_error_eV": 0.1, "barrier_standard_error_is": "from the 0.14 eV by which such a contact's cells usually scatter", "chemical_potentials_against_the_elements_eV": {"B": -0.1, "As": -0.1, "W": -0.47, "Si": -0.23}, "cells": [{"contact_face": "(112)", "contact_strains_percent": [6.0, 5.4], "area_angstrom2": 45.8, "formula": "As35B32Si25W12", "electron_barrier_eV": 1.57, "hole_barrier_eV": 0.19, "interface_energy_J_per_m2": 1.39, "k_mesh": [4, 4, 1], "largest_force_eV_per_angstrom": 0.036, "relaxation_settled": true, "thickest_mixed_layer_angstrom": 0.2, "contact_atoms": 37, "contact_atoms_over_3.6_angstrom_from_the_semiconductors": 20, "structure_from_the_learned_potential": {"lattice_angstrom": [[6.769, 0.0, 0.0], [0.0, 6.769, 0.0], [-1.972, 1.899, 32.715]], "species": ["W", "W", "Si", "Si", "Si", "Si", "W", "W", "Si", "Si", "As", "As", "As", "Si", "B", "B", "B", "B", "As", "As", "As", "As", "B", "B", "B", "B", "As", "As", "As", "As", "B", "B", "B", "B", "As", "As", "As", "As", "B", "B", "B", "B", "As", "As", "As", "As", "B", "B", "B", "B", "As", "As", "As", "As", "B", "B", "B", "B", "As", "As", "As", "As", "B", "B", "B", "B", "As", "As", "As", "As", "B", "B", "B", "B", "As", "As", "As", "As", "Si", "Si", "W", "W", "Si", "Si", "Si", "Si", "W", "W", "Si", "Si", "Si", "Si", "W", "W", "Si", "Si", "Si", "Si", "W", "W", "Si", "Si", "Si", "Si"], "cartesian_positions_angstrom": [[0.444, 6.133, -12.9], [3.826, 2.74, -12.877], [4.777, 5.29, -12.17], [1.387, 1.882, -12.147], [2.043, 4.469, -11.604], [5.43, 1.096, -11.609], [3.033, 0.086, -11.058], [6.433, 3.512, -11.052], [0.619, 6.568, -10.383], [4.034, 3.361, -10.35], [6.773, 1.853, -9.024], [3.383, 5.234, -8.998], [3.376, 1.575, -8.98], [6.735, 4.864, -8.898], [1.682, 5.038, -7.796], [5.087, 1.657, -7.788], [1.694, 1.732, -7.781], [5.078, 5.116, -7.77], [1.678, 6.762, -6.61], [5.052, 3.388, -6.598], [1.711, 3.39, -6.567], [5.097, 6.768, -6.567], [3.386, 3.378, -5.363], [3.382, 6.776, -5.396], [-0.005, 3.388, -5.397], [0.006, 6.77, -5.373], [3.385, 5.081, -4.19], [3.384, 1.689, -4.185], [0.001, 5.075, -4.188], [0.001, 1.698, -4.19], [5.077, 1.692, -2.992], [5.077, 5.077, -2.992], [1.692, 1.692, -2.992], [1.692, 5.077, -2.992], [5.077, 3.384, -1.795], [5.077, 6.769, -1.795], [1.692, 3.384, -1.795], [1.692, 6.769, -1.795], [0.0, 6.769, -0.598], [0.0, 3.384, -0.598], [3.384, 6.769, -0.598], [3.384, 3.384, -0.598], [0.0, 1.692, 0.598], [0.0, 5.077, 0.598], [3.384, 1.692, 0.598], [3.384, 5.077, 0.598], [1.692, 5.077, 1.795], [1.692, 1.692, 1.795], [5.077, 5.077, 1.795], [5.077, 1.692, 1.795], [1.692, 6.769, 2.992], [1.692, 3.384, 2.992], [5.077, 6.769, 2.992], [5.077, 3.384, 2.992], [3.385, 3.382, 4.187], [3.382, 6.768, 4.188], [-0.003, 3.383, 4.188], [0.001, 6.767, 4.188], [3.381, 5.075, 5.381], [3.388, 1.692, 5.386], [0.002, 5.076, 5.386], [-0.005, 1.69, 5.383], [5.072, 5.081, 6.567], [1.689, 1.697, 6.567], [5.078, 1.683, 6.595], [1.695, 5.067, 6.591], [1.692, 0.015, 7.752], [5.078, 3.401, 7.754], [1.688, 3.364, 7.8], [5.074, 6.747, 7.802], [3.428, 3.377, 8.966], [0.045, 6.762, 8.968], [3.336, -0.0, 8.984], [6.721, 3.384, 8.986], [6.634, 1.664, 10.166], [3.25, 5.048, 10.165], [3.525, 1.69, 10.21], [0.14, 5.074, 10.21], [1.635, 2.291, 11.547], [5.02, 5.675, 11.547], [5.139, 1.307, 12.242], [1.755, 4.692, 12.242], [6.133, 3.683, 12.798], [2.749, 0.298, 12.797], [3.558, 3.047, 13.354], [0.174, 6.431, 13.355], [1.017, 2.097, 14.064], [4.402, 5.481, 14.064], [5.258, 1.25, 14.734], [1.873, 4.635, 14.736], [6.054, 3.834, 15.34], [2.668, 0.448, 15.338], [0.15, 6.342, 15.989], [3.533, 2.958, 15.989], [4.42, 5.468, 16.622], [1.037, 2.086, 16.622], [5.228, 1.278, 17.266], [1.843, 4.662, 17.279], [6.098, 3.779, 17.909], [2.713, 0.391, 17.906], [3.592, 2.911, 18.56], [0.206, 6.29, 18.563], [4.39, 5.502, 19.158], [1.006, 2.12, 19.161]]}, "structure_relaxed_in_r2scan": {"lattice_angstrom": [[6.769, 0.0, 0.0], [0.0, 6.769, 0.0], [-1.995, 1.874, 32.743]], "species": ["W", "W", "Si", "Si", "Si", "Si", "W", "W", "Si", "Si", "As", "As", "As", "Si", "B", "B", "B", "B", "As", "As", "As", "As", "B", "B", "B", "B", "As", "As", "As", "As", "B", "B", "B", "B", "As", "As", "As", "As", "B", "B", "B", "B", "As", "As", "As", "As", "B", "B", "B", "B", "As", "As", "As", "As", "B", "B", "B", "B", "As", "As", "As", "As", "B", "B", "B", "B", "As", "As", "As", "As", "B", "B", "B", "B", "As", "As", "As", "As", "Si", "Si", "W", "W", "Si", "Si", "Si", "Si", "W", "W", "Si", "Si", "Si", "Si", "W", "W", "Si", "Si", "Si", "Si", "W", "W", "Si", "Si", "Si", "Si"], "cartesian_positions_angstrom": [[0.457, 6.168, -12.912], [3.86, 2.766, -12.861], [4.773, 5.333, -12.187], [1.403, 1.935, -12.134], [2.093, 4.511, -11.557], [5.449, 1.093, -11.569], [3.021, 0.139, -11.079], [6.457, 3.654, -11.058], [0.653, 6.492, -10.44], [4.077, 3.383, -10.33], [6.762, 1.818, -9.054], [3.385, 5.249, -9.034], [3.388, 1.605, -8.984], [6.738, 4.864, -8.847], [1.692, 5.057, -7.818], [5.09, 1.646, -7.8], [1.694, 1.731, -7.804], [5.077, 5.113, -7.781], [1.682, 6.772, -6.618], [5.052, 3.38, -6.605], [1.701, 3.393, -6.579], [5.099, 6.767, -6.566], [3.383, 3.374, -5.376], [3.381, 6.784, -5.402], [-0.008, 3.39, -5.402], [0.013, 6.769, -5.381], [3.383, 5.084, -4.199], [3.382, 1.69, -4.186], [0.001, 5.077, -4.191], [0.0, 1.697, -4.194], [5.077, 1.692, -2.992], [5.077, 5.077, -2.992], [1.692, 1.692, -2.992], [1.692, 5.077, -2.992], [5.077, 3.384, -1.795], [5.077, 6.769, -1.795], [1.692, 3.384, -1.795], [1.692, 6.769, -1.795], [0.0, 6.769, -0.598], [0.0, 3.384, -0.598], [3.384, 6.769, -0.598], [3.384, 3.384, -0.598], [0.0, 1.692, 0.598], [0.0, 5.077, 0.598], [3.384, 1.692, 0.598], [3.384, 5.077, 0.598], [1.692, 5.077, 1.795], [1.692, 1.692, 1.795], [5.077, 5.077, 1.795], [5.077, 1.692, 1.795], [1.692, 6.769, 2.992], [1.692, 3.384, 2.992], [5.077, 6.769, 2.992], [5.077, 3.384, 2.992], [3.388, 3.386, 4.19], [3.382, 6.771, 4.192], [-0.003, 3.388, 4.191], [0.003, 6.77, 4.19], [3.382, 5.077, 5.389], [3.389, 1.695, 5.394], [0.005, 5.079, 5.396], [-0.002, 1.692, 5.388], [5.072, 5.086, 6.578], [1.688, 1.701, 6.577], [5.084, 1.685, 6.602], [1.7, 5.07, 6.604], [1.695, 0.019, 7.77], [5.081, 3.403, 7.768], [1.691, 3.364, 7.819], [5.076, 6.75, 7.819], [3.431, 3.378, 8.987], [0.045, 6.761, 8.989], [3.338, 0.012, 9.006], [6.723, 3.398, 9.007], [6.647, 1.673, 10.174], [3.261, 5.056, 10.174], [3.531, 1.689, 10.256], [0.147, 5.072, 10.258], [1.63, 2.317, 11.536], [5.012, 5.701, 11.536], [5.179, 1.291, 12.273], [1.794, 4.675, 12.276], [6.122, 3.706, 12.753], [2.737, 0.32, 12.752], [3.589, 3.057, 13.355], [0.204, 6.44, 13.356], [1.018, 2.121, 14.061], [4.399, 5.502, 14.061], [5.276, 1.278, 14.75], [1.887, 4.662, 14.756], [6.061, 3.856, 15.337], [2.677, 0.475, 15.327], [0.165, 6.363, 16.006], [3.552, 2.98, 16.014], [4.431, 5.49, 16.622], [1.044, 2.1, 16.627], [5.222, 1.31, 17.284], [1.836, 4.701, 17.307], [6.098, 3.824, 17.926], [2.706, 0.433, 17.909], [3.591, 2.947, 18.599], [0.2, 6.313, 18.602], [4.377, 5.538, 19.17], [1.022, 2.156, 19.179]]}}, {"contact_face": "(001)", "contact_strains_percent": [5.4, 5.4], "area_angstrom2": 45.8, "formula": "As36B32Si24W16", "electron_barrier_eV": 1.65, "hole_barrier_eV": 0.11, "interface_energy_J_per_m2": 1.52, "k_mesh": [4, 4, 1], "largest_force_eV_per_angstrom": 0.106, "relaxation_settled": true, "thickest_mixed_layer_angstrom": 0.0, "contact_atoms": 40, "contact_atoms_over_3.6_angstrom_from_the_semiconductors": 24, "structure_from_the_learned_potential": {"lattice_angstrom": [[6.769, 0.0, 0.0], [0.0, 6.769, 0.0], [-0.014, -0.018, 34.43]], "species": ["Si", "Si", "Si", "Si", "Si", "Si", "Si", "Si", "W", "W", "W", "W", "As", "As", "As", "As", "B", "B", "B", "B", "As", "As", "As", "As", "B", "B", "B", "B", "As", "As", "As", "As", "B", "B", "B", "B", "As", "As", "As", "As", "B", "B", "B", "B", "As", "As", "As", "As", "B", "B", "B", "B", "As", "As", "As", "As", "B", "B", "B", "B", "As", "As", "As", "As", "B", "B", "B", "B", "As", "As", "As", "As", "B", "B", "B", "B", "As", "As", "As", "As", "W", "W", "W", "W", "Si", "Si", "Si", "Si", "Si", "Si", "Si", "Si", "W", "W", "W", "W", "Si", "Si", "Si", "Si", "Si", "Si", "Si", "Si", "W", "W", "W", "W"], "cartesian_positions_angstrom": [[3.393, 0.002, -13.43], [3.393, 3.387, -13.43], [0.008, 3.387, -13.43], [0.008, 0.002, -13.43], [1.7, 5.08, -12.008], [1.7, 1.696, -12.008], [5.084, 5.08, -12.008], [5.084, 1.696, -12.008], [3.39, 0.004, -10.923], [3.39, 3.389, -10.923], [0.006, 3.389, -10.923], [0.006, 0.004, -10.923], [3.387, 1.694, -8.992], [6.771, 1.694, -8.992], [3.387, 5.078, -8.992], [6.772, 5.078, -8.992], [5.077, 1.695, -7.774], [5.078, 5.08, -7.776], [1.693, 1.695, -7.776], [1.693, 5.079, -7.775], [5.078, 0.002, -6.584], [5.078, 3.388, -6.584], [1.693, 3.387, -6.584], [1.693, 0.003, -6.584], [3.385, 3.386, -5.384], [3.385, 6.771, -5.384], [0.001, 3.386, -5.385], [0.001, 6.771, -5.385], [3.385, 5.079, -4.189], [3.385, 1.694, -4.189], [0.0, 5.079, -4.19], [0.001, 1.694, -4.189], [5.077, 1.692, -2.992], [5.077, 5.077, -2.992], [1.692, 1.692, -2.992], [1.692, 5.077, -2.992], [5.077, 3.384, -1.795], [5.077, 6.769, -1.795], [1.692, 3.384, -1.795], [1.692, 6.769, -1.795], [0.0, 6.769, -0.598], [0.0, 3.384, -0.598], [3.384, 6.769, -0.598], [3.384, 3.384, -0.598], [0.0, 1.692, 0.598], [0.0, 5.077, 0.598], [3.384, 1.692, 0.598], [3.384, 5.077, 0.598], [1.692, 5.077, 1.795], [1.692, 1.692, 1.795], [5.077, 5.077, 1.795], [5.077, 1.692, 1.795], [1.692, 6.769, 2.992], [1.692, 3.384, 2.992], [5.077, 6.769, 2.992], [5.077, 3.384, 2.992], [3.384, 3.382, 4.188], [3.384, 6.768, 4.188], [-0.0, 3.382, 4.188], [-0.001, 6.768, 4.188], [3.384, 5.075, 5.384], [3.384, 1.691, 5.387], [-0.001, 5.075, 5.384], [-0.0, 1.691, 5.387], [5.076, 5.076, 6.58], [5.076, 1.688, 6.582], [1.691, 5.074, 6.58], [1.691, 1.69, 6.582], [1.691, 3.383, 7.781], [5.076, 6.766, 7.782], [5.075, 3.383, 7.779], [1.691, 6.766, 7.78], [3.382, 6.766, 8.973], [6.766, 3.381, 8.972], [3.383, 3.381, 8.972], [6.768, 6.766, 8.973], [3.379, 5.074, 10.189], [6.764, 5.074, 10.189], [6.764, 1.69, 10.19], [3.379, 1.69, 10.19], [5.072, 5.058, 12.121], [1.688, 5.059, 12.121], [5.072, 1.674, 12.121], [1.688, 1.674, 12.121], [3.381, 6.75, 13.206], [6.765, 6.75, 13.206], [6.765, 3.366, 13.206], [3.381, 3.366, 13.206], [5.07, 5.061, 14.63], [5.07, 1.676, 14.63], [1.686, 5.061, 14.63], [1.686, 1.676, 14.63], [3.376, 6.752, 15.902], [3.376, 3.368, 15.902], [6.761, 6.752, 15.902], [6.761, 3.368, 15.902], [5.071, 5.062, 17.158], [5.071, 1.677, 17.158], [1.687, 5.062, 17.158], [1.687, 1.677, 17.158], [3.378, 6.753, 18.473], [3.378, 3.369, 18.473], [6.763, 6.753, 18.473], [6.763, 3.369, 18.473], [1.683, 1.676, 19.73], [1.683, 5.061, 19.73], [5.068, 1.676, 19.73], [5.068, 5.061, 19.73]]}, "structure_relaxed_in_r2scan": {"lattice_angstrom": [[6.769, 0.0, 0.0], [0.0, 6.769, 0.0], [-0.009, -0.016, 34.485]], "species": ["Si", "Si", "Si", "Si", "Si", "Si", "Si", "Si", "W", "W", "W", "W", "As", "As", "As", "As", "B", "B", "B", "B", "As", "As", "As", "As", "B", "B", "B", "B", "As", "As", "As", "As", "B", "B", "B", "B", "As", "As", "As", "As", "B", "B", "B", "B", "As", "As", "As", "As", "B", "B", "B", "B", "As", "As", "As", "As", "B", "B", "B", "B", "As", "As", "As", "As", "B", "B", "B", "B", "As", "As", "As", "As", "B", "B", "B", "B", "As", "As", "As", "As", "W", "W", "W", "W", "Si", "Si", "Si", "Si", "Si", "Si", "Si", "Si", "W", "W", "W", "W", "Si", "Si", "Si", "Si", "Si", "Si", "Si", "Si", "W", "W", "W", "W"], "cartesian_positions_angstrom": [[3.389, 0.001, -13.462], [3.389, 3.385, -13.462], [0.005, 3.385, -13.462], [0.005, 0.001, -13.462], [1.697, 5.077, -12.038], [1.697, 1.692, -12.039], [5.081, 5.077, -12.039], [5.081, 1.692, -12.039], [3.389, 0.0, -10.925], [3.389, 3.385, -10.925], [0.004, 3.385, -10.925], [0.004, 0.0, -10.925], [3.386, 1.693, -8.981], [6.77, 1.693, -8.981], [3.386, 5.077, -8.981], [6.771, 5.077, -8.981], [5.078, 1.692, -7.774], [5.078, 5.077, -7.774], [1.694, 1.692, -7.774], [1.694, 5.077, -7.774], [5.078, -0.0, -6.583], [5.078, 3.385, -6.583], [1.693, 3.384, -6.583], [1.693, 0.0, -6.583], [3.385, 3.385, -5.383], [3.385, 6.77, -5.383], [0.001, 3.385, -5.383], [0.001, 6.77, -5.383], [3.385, 5.077, -4.189], [3.385, 1.693, -4.189], [0.0, 5.077, -4.189], [0.0, 1.693, -4.189], [5.077, 1.692, -2.992], [5.077, 5.077, -2.992], [1.692, 1.692, -2.992], [1.692, 5.077, -2.992], [5.077, 3.384, -1.795], [5.077, 6.769, -1.795], [1.692, 3.384, -1.795], [1.692, 6.769, -1.795], [0.0, 6.769, -0.598], [0.0, 3.384, -0.598], [3.384, 6.769, -0.598], [3.384, 3.384, -0.598], [0.0, 1.692, 0.598], [0.0, 5.077, 0.598], [3.384, 1.692, 0.598], [3.384, 5.077, 0.598], [1.692, 5.077, 1.795], [1.692, 1.692, 1.795], [5.077, 5.077, 1.795], [5.077, 1.692, 1.795], [1.692, 6.769, 2.992], [1.692, 3.384, 2.992], [5.077, 6.769, 2.992], [5.077, 3.384, 2.992], [3.384, 3.383, 4.188], [3.384, 6.768, 4.188], [-0.0, 3.383, 4.188], [-0.0, 6.768, 4.188], [3.384, 5.076, 5.385], [3.384, 1.691, 5.386], [-0.0, 5.076, 5.385], [-0.0, 1.691, 5.386], [5.076, 5.074, 6.578], [5.076, 1.69, 6.579], [1.692, 5.074, 6.578], [1.692, 1.69, 6.578], [1.691, 3.382, 7.778], [5.076, 6.766, 7.778], [5.076, 3.382, 7.778], [1.691, 6.766, 7.777], [3.383, 6.765, 8.969], [6.768, 3.38, 8.969], [3.383, 3.38, 8.969], [6.768, 6.765, 8.969], [3.382, 5.074, 10.175], [6.767, 5.073, 10.175], [6.767, 1.689, 10.176], [3.382, 1.689, 10.176], [5.074, 5.059, 12.117], [1.689, 5.06, 12.117], [5.074, 1.675, 12.118], [1.689, 1.675, 12.118], [3.382, 6.751, 13.23], [6.766, 6.751, 13.23], [6.767, 3.367, 13.231], [3.382, 3.367, 13.231], [5.073, 5.063, 14.652], [5.073, 1.679, 14.652], [1.688, 5.063, 14.652], [1.688, 1.679, 14.652], [3.38, 6.754, 15.912], [3.38, 3.369, 15.912], [6.765, 6.754, 15.912], [6.765, 3.369, 15.912], [5.072, 5.062, 17.172], [5.072, 1.678, 17.172], [1.688, 5.062, 17.172], [1.688, 1.678, 17.172], [3.379, 6.753, 18.502], [3.379, 3.369, 18.502], [6.764, 6.753, 18.502], [6.764, 3.369, 18.502], [1.687, 1.677, 19.763], [1.687, 5.061, 19.763], [5.072, 1.677, 19.763], [5.072, 5.061, 19.763]]}}], "notes_on_the_results": {"notes": ["in cells 1 and 2 the two interfaces together are rich in the semiconductor's anions, as the search could choose among a face's endings and add atoms; a real contact with fewer to draw on could have another barrier", "at hole barriers under 0.23 eV the Fermi level is inside r²SCAN's own valence band, whose holes may hold the barrier up", "the search could add or remove atoms at the chemical potentials given, as if from a reservoir, and the interface energy includes what that gained; had the two crystals been their only source, with pure elements left over, the same cells would give 1.70 J/m², or less if those elements reacted in turn"]}, "run_times": ["structure search with the learned potential PET-MAD, 4 runs (104 to 157 atoms): 358 to 936 s each on 16 vCPUs (AMD EPYC, Intel Xeon).", "r²SCAN relaxation in our DFT code, 2 runs (104 to 108 atoms): 76 to 92 s each on 16 vCPUs (AMD EPYC).", "r²SCAN single point in our DFT code (104 atoms): 187 s on 16 vCPUs (AMD EPYC).", "r²SCAN single point in our DFT code (108 atoms): 74 s on 16 vCPUs (AMD EPYC)."]}